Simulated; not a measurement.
{"formula": "CuFeO2", "space_group": "R-3m", "property": "lattice thermal conductivity", "of": {"temperature_K": 600}, "method": {"name": "the phonons' Boltzmann equation with three-phonon, four-phonon and isotope scattering but none by spins, and wave-like tunnelling between branches, on forces from r²SCAN+U", "program": "The DFT code, phono3py 4.13 and FourPhonon 1.3, with our own scripts for the force constants", "known_error": "In our test of r²SCAN near 300 K on 7 crystals with such strongly damped phonons, it was typically a factor of 1.4 from the measured value, and mostly too low. None of those was a metal or a magnet, or held hydrogen."}, "notes": ["The conductivity is a mean over directions, for the perfect lattice as it is at 0 K, whether or not that survives to this temperature.", "The force constants were fitted to the forces in 40 randomly displaced supercells, with Born charges found by perturbation theory with PBEsol+U, on the crystal as relaxed in that, with a U of 3.5 eV on Fe.", "The strongest bonds set the cubic forces' share, which says little of a loosely held atom.", "The carriers' medians are weighted by the heat that each mode carries, and that of the free path needn't be the product of the other two. These medians follow whichever modes still carry the heat, so more scattering can raise them.", "Branches are counted from the lowest at each wavevector.", "The phonons' mesh has 3,969 wavevectors, and a listed mode's share of the heat is that of all its equivalent wavevectors together. The modes nearest Γ also stand for the longer waves that the mesh misses, so their shares, and those of the lowest frequencies, depend on the mesh. The four-phonon rates are sampled at random, so the lifetime and share of a mode that is scattered mostly that way can be far off.", "Tunnelling between branches is in the conductivity, and is left out of the shares of the heat and of the medians.", "The grains' walls are taken to scatter every phonon. The values by axis within one grain have the bulk crystal's tunnelling.", "The heat capacity and the diffusivity too are the vibrations' alone.", "Wavevectors q are in the reciprocal axes of the conventional cell.", "The remaining notes are on the crystal's structure and ground state.", "r²SCAN binds monovalent Cu in oxides too weakly against divalent Cu and the metal, by about 0.1 eV for each Cu atom in our test against measurement. So it makes Cu₂O unstable against CuO and Cu, though the real one is stable.", "In our tests on oxides, the gap in r²SCAN with a U missed measured ones by 0.5 eV on average, and was about as often too wide as too narrow.", "r²SCAN+U can choose the wrong magnetic order, or give one to a crystal that really has none."], "caution": "Some of these results are doubtful; see the notes after them.", "structure": {"cell": {"a": 3.04, "c": 17.134}, "sites": [["Cu", "3a", 0, 0, 0], ["Fe", "3b", 0, 0, 0.5], ["O", "6c", 0, 0, 0.1066]], "relaxed_in": "r²SCAN+U (U = 2.5 eV on Fe)", "starting_structure": "a measured one from the Crystallography Open Database"}, "values": {"conductivity_W_per_m_K": 9.3, "conductivity_by_axis_W_per_m_K": {"a": 7.1, "b": 7.1, "c": 14}, "isotopically_pure_conductivity_W_per_m_K": 9.4, "conductivity_in_100_nm_grains_W_per_m_K": 6.2, "conductivity_by_axis_within_one_100_nm_grain_W_per_m_K": {"a": 4.8, "b": 4.8, "c": 9.1}, "frequency_below_which_heat_is_carried_in_100_nm_grains_cm-1": {"50%": 121, "90%": 274}, "percent_of_heat_by_the_lowest_three_branches_in_100_nm_grains": 64, "lattice_thermal_diffusivity_mm2_per_s": 2.7, "isochoric_heat_capacity_MJ_per_m3_K": 3.4, "heat_carriers": {"median_free_path_nm": 29, "median_speed_km_per_s": 3.8, "median_lifetime_ps": 7.7, "percent_of_heat_capacity_that_carries_half_the_heat": 0.99}, "frequency_below_which_heat_is_carried_cm-1": {"50%": 73, "90%": 221}, "percent_of_heat_by_frequency_cm-1": {"0 to 50": 28, "50 to 100": 30, "100 to 150": 19, "150 to 200": 11, "200 to 250": 5, "250 to 300": 2, "300 to 350": 2, "over 350": 3}, "percent_of_heat_by_branch": {"1": 21, "2": 21, "3": 33, "4": 8, "5": 9, "6": 3, "7 to 12": 4}, "modes_that_carry_the_most_heat": [{"branch": 3, "at": "q = (0, 0, 1/3)", "equivalent_wavevectors": 2, "frequency_cm-1": 59, "speed_km_per_s": 9.1, "lifetime_ps": 43, "percent_of_heat": 3.7}, {"branch": 3, "at": "q = (1/21, 0, 1/3)", "equivalent_wavevectors": 6, "frequency_cm-1": 64, "speed_km_per_s": 8.2, "lifetime_ps": 20, "percent_of_heat": 3.2}, {"branch": 3, "at": "q = (1/21, 0, 0)", "equivalent_wavevectors": 6, "frequency_cm-1": 37, "speed_km_per_s": 5.8, "lifetime_ps": 32, "percent_of_heat": 2.8}, {"branch": 1, "at": "q = (1/21, 0, 0)", "equivalent_wavevectors": 6, "frequency_cm-1": 13, "speed_km_per_s": 2.2, "lifetime_ps": 220, "percent_of_heat": 2.7}, {"branch": 3, "at": "q = (0, 1/21, 1/3)", "equivalent_wavevectors": 6, "frequency_cm-1": 64, "speed_km_per_s": 8.3, "lifetime_ps": 15, "percent_of_heat": 2.5}, {"branch": 2, "at": "q = (1/21, 0, 1/3)", "equivalent_wavevectors": 6, "frequency_cm-1": 34, "speed_km_per_s": 4.1, "lifetime_ps": 56, "percent_of_heat": 2.2}, {"branch": 2, "at": "q = (1/21, 1/21, 1/3)", "equivalent_wavevectors": 12, "frequency_cm-1": 47, "speed_km_per_s": 3.8, "lifetime_ps": 31, "percent_of_heat": 1.7}, {"branch": 2, "at": "q = (0, 1/21, 1/3)", "equivalent_wavevectors": 6, "frequency_cm-1": 34, "speed_km_per_s": 4.1, "lifetime_ps": 40, "percent_of_heat": 1.7}], "heat_capacity_weighted_anharmonic_linewidth_percent_of_frequency": 5.1, "that_linewidth_without_four_phonon_scattering_percent": 3.1, "cubic_forces_at_classical_thermal_displacements_percent_of_harmonic": 27, "four_phonon_percent_of_heat_carrying_phonons_scattering": 27, "tunnelling_percent_of_conductivity": 3}, "ground_state": {"method": "r²SCAN+U", "program": "dft", "energy_above_hull_meV_per_atom": 12, "magnetic_order": "antiferromagnetic"}, "notes_on_the_results": {"notes": ["The forces are those of the antiferromagnetic state that was calculated, at 0 K. Its spins then have less symmetry than the crystal, so the fit averages the force constants over their domains, and misses the harmonic forces by 2.8%. Heat that the spins carry is left out, and so is their scattering of phonons. That scattering would lower the lattice's part, above all where the spins are disordered. In our test at 300 K, MnF₂, MnO and MnTe, and NiO and Fe₂O₃ with a U, came out at 0.7 to 1.4 times their measured conductivities, but Cr₂O₃ at 3.4 times.", "The conductivity would be 52% higher without four-phonon scattering, and unchanged in the relaxation-time approximation.", "Our own correction for the longest sound waves, which phono3py's mesh samples poorly, gives 11% of the conductivity.", "Tunnelling isn't calculated again for the mean values without four-phonon scattering, with one isotope of each element and in grains, but is held at 0.27 W/(m K).", "By the fitted force constants, the lowest optical mode at Γ is 130 cm⁻¹, moving the atoms mostly perpendicular to c, with 56% of its kinetic energy on Cu and 38% on Fe; and the lowest mode of the waves that double the cell, at q = (0, 0, 3/2), is 50 cm⁻¹, moving the atoms mostly perpendicular to c, with 67% of its kinetic energy on Fe and 33% on O.", "At 600 K its phonons are strongly damped. Heat then also shifts their frequencies, which is left out, and can change the value by a third or more.", "A separate calculation of its harmonic spectrum, by frozen waves, found no imaginary mode at its own wavevectors.", "The remaining notes are on the crystal's structure and ground state.", "In its magnetic order, a distortion strains the crystal by up to 0.2%, which is averaged out in the structure that is given."]}, "run_times": {"this_property": ["Drawing of randomly displaced supercells: 1 s on 4 vCPUs (AMD EPYC).", "r²SCAN+U single point, 44 runs (spin-polarised): from 22 s (48 atoms, 2×2×2 k-mesh) to 4.4 min (80 atoms, 3×3×3 k-mesh) on 16 vCPUs (AMD EPYC), summing to 42 min.", "PBEsol+U single point (16 atoms, 54 k-points, spin-polarised): 32 s on 4 vCPUs (Intel Xeon).", "PBEsol+U single point, 2 runs (16 atoms, spin-polarised): 17 s (288 k-points) and 25 s (240 k-points) on 16 vCPUs.", "PBEsol+U relaxation (16 atoms, 120 k-points, spin-polarised, 6 steps): 22 s on 16 vCPUs (Intel Xeon).", "PBEsol+U single point with band energies, 2 runs (16 atoms, 240 k-points, spin-polarised): 30 s (bands at 205 k-points) and 34 s (bands at 30 k-points) on 16 vCPUs (Intel Xeon).", "PBEsol+U DFPT permittivity and Born charges with their ground state (16 atoms, 240 k-points, spin-polarised): 51 min on 32 vCPUs (Intel Xeon).", "phono3py and FourPhonon, phonon Boltzmann transport with three-phonon scattering and randomly sampled four-phonon processes, after a fit of force constants to given forces (4 atoms, 3,969 three-phonon q-points): 5.5 min on 16 vCPUs (Intel Xeon).", "Together these used 41 vCPU-hours."]}}